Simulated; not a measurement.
{"formula": "Na3BaEu2BiSb2", "space_group": "Amm2", "property": "refractive index and optical absorption", "method": {"name": "r²SCAN+rVV10 by independent particles, moved to HSE06's gap, without excitons, local fields, phonons or spin–orbit coupling", "program": "dft", "known_error": "In our test on PbTe, whose gap spin–orbit coupling nearly closes, this method falsely made it a solar cell of 28% efficiency."}, "notes": ["Spin–orbit coupling, which is left out, may change the gap and this spectrum.", "The onsets share the error of HSE06's gap. In our tests on three rock-salt chalcogenides of divalent europium, HSE06's gap was 1 to 1.5 eV narrower than the measured one, and we have no test on its other compounds.", "The remaining notes are on the crystal's structure and ground state.", "r²SCAN can make the volume of a compound of divalent Eu 5% too small.", "r²SCAN puts europium's filled 4f states too high, so the real gap may be much wider than r²SCAN's.", "The ground state's two gaps alone don't show whether spin–orbit coupling has inverted the bands.", "With spin–orbit coupling a gap in r²SCAN+rVV10 is usually too narrow, unless the bands are inverted, so it needn't be nearer the real one than the gap without.", "r²SCAN+rVV10 can choose the wrong magnetic order, or give one to a crystal that really has none."], "caution": "Some of these results are doubtful; see the notes after them.", "values": {"refractive_index_at_long_wavelengths": 2.92, "electronic_permittivity": 8.5, "refractive_index_at_589_nm": 3.02, "refractive_index_at_589_nm_by_polarisation": {"along a": 3.1, "along b": 3.11, "along c": 2.88}, "birefringence_at_long_wavelengths": 0.067, "birefringence_at_589_nm": 0.225, "abbe_number": null, "onset_of_direct_absorption_at_1_per_μm_eV": 1.23, "onset_above_band_gap_eV": 0.0, "onset_of_direct_absorption_at_10_per_μm_eV": 1.96, "direct_absorption_at_589_nm_per_μm": 11, "efficiency_of_an_ideal_solar_cell_0.5_μm_thick_by_direct_absorption_percent": 32.6}, "structure": {"cell": {"a": 4.899, "b": 14.488, "c": 8.131}, "sites": [["Na", "2a", 0, 0, 0], ["Na", "4d", 0, 0.1218, 0.3661], ["Ba", "2b", 0.5, 0, 0.6743], ["Eu", "4e", 0.5, 0.2102, 0.0389], ["Bi", "2b", 0.5, 0, 0.234], ["Sb", "4d", 0, 0.1732, 0.7498]], "relaxed_in": "r²SCAN+rVV10", "starting_structure": "a calculated one from the Open Quantum Materials Database"}, "ground_state": {"method": "r²SCAN+rVV10", "program": "dft", "energy_above_hull_meV_per_atom": 8, "magnetic_order": "antiferromagnetic", "kind_of_order_is_decided_in_this_method": false}, "notes_on_the_results": {"notes": ["Spin–orbit coupling takes much of r²SCAN+rVV10's gap, so this spectrum, which lacks it, may be far from the real one.", "Every transition is moved up by 0.94 eV, which makes the least direct gap 1.23 eV, as in HSE06. That is also its band gap.", "The transition across r²SCAN+rVV10's least direct gap is weak: its Kane energy 2|p|²/m is 0.33 eV, as a mean over polarisations (0.92 along a, 0.00 along b and 0.06 along c). That is summed over the 2 transitions within about 0.03 eV of the lowest. The first transition at that point whose mean Kane energy is 1 eV or more lies 1.13 eV higher.", "Some polarisation reaches 1 per μm at 1.23 eV, and at 1.47 eV all of them do, a spread of 0.23 eV. By axis, it is first reached at 1.23 eV along a, 1.47 eV along b and 1.33 eV along c.", "Up to 8 eV, the mean ε₂, smoothed by 0.1 eV, has peaks of 3.2 at 2.0 eV and 16 at 3.9 eV.", "Light of 589 nm lies above the direct gap, so the index there is the real part of a complex one, which we haven't tested and which can change fast with the wavelength. The mean index rises by 0.0001 from 656 to 486 nm, for an Abbe number of 14373.3, which doesn't count, since the crystal absorbs at or near those wavelengths.", "Sunlight (AM1.5G) offers 38.3 mA/cm² above the band gap of 1.23 eV, of which a film 500 nm thick on a mirror, with no reflection at its front, absorbs 37.7. With only the radiative loss of a perfect absorber with that gap, a film's efficiency would be 32.6%. That is as uncertain as the absorption near the edge.", "The shift exceeds the gap that it corrects, so the strength of the absorption near the edge is uncertain. Where that absorption is strong, the index is uncertain too, even at long wavelengths. In a magnet one shift for all transitions is crude, and those within an ion's own shell, which colour many such crystals, are missing. With Bi, spin–orbit coupling could lower the edge by anything from almost nothing to about 1.2 eV, and no value from this spectrum is corrected for that. If p, d or f levels of Bi and Sb form a band edge, spin–orbit coupling mixes them, which can brighten a weak or forbidden transition, though not one that parity forbids, and can shrink the spread between polarisations. r²SCAN+rVV10 misplaces the f levels of Eu, so the transitions from or to them are unreliable.", "The remaining notes are on the crystal's structure and ground state.", "The magnetic order is undecided, since the lowest states are too close to rank with confidence.", "The gap depends on the order: in r²SCAN+rVV10 and on the same k-points, another state, with a net moment of 14.0 μB per formula unit, has no gap."]}, "run_times": {"this_property": ["HSE06 single point with band energies (18 atoms, 16 k-points, bands at 5 k-points, spin-polarised): 3.0 min on 16 vCPUs (Intel Xeon).", "r²SCAN+rVV10 single point with independent-particle optics (18 atoms, 160 k-points, 80-point k-mesh for the optics, 274 bands, k·p interpolation between the k-points, spin-polarised): 5.6 min on 16 vCPUs (Intel Xeon).", "r²SCAN+rVV10 single point with independent-particle optics (18 atoms, 160 k-points, 1 k-point for the optics, 82 empty bands, spin-polarised): 2.4 min on 16 vCPUs (Intel Xeon).", "Together these used 2.9 vCPU-hours."]}}